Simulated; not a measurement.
{"guest": "Ir", "face": "Ru(0001)", "about": "Ir in place of Ru, from the face inwards. That bears on whether it gathers at the face of a growing film of Ru, or is buried in it. The face was cut from the crystal with a = 2.71, c = 4.28 Å.", "method": "Plane-wave PAW DFT in VASP 6.6.1, with its usual datasets at 450 eV. rev-vdW-DF2 made the structures, from the proposals of the learned potential PET-MAD. RPBE, BEEF-vdW and r²SCAN+rVV10 are single points on those, with all lengths scaled to each one's own lattice. The face is an ideal one, in a small cell with no other defect, and energies are electronic unless they say otherwise. The slab is Ru54, 10.6 Å thick with its lowest 18 atoms held, in a cell of 0.57 nm² by 24.2 Å. Its k-mesh is 3×3 for structures and 4×4 shifted for energies, which are extrapolated from a Gaussian smearing of 0.2 eV, and have a dipole correction. The slab's runs have no spin, and each state was tested for a magnet from one start in rev-vdW-DF2. Against rev-vdW-DF2's, lengths are +0.9% in RPBE, +0.8% in BEEF-vdW, -0.3% in r²SCAN+rVV10. The guest is counted from solid Ir, and the atom that it replaces from solid Ru.", "search": "One Ru atom was replaced in each of 3 of its planes. At each site, PET-MAD relaxed 32 starts up to 1.5 Å off the site, and DFT the lowest one or two that stayed within 2.4 Å of it and left the other atoms on theirs. Any structure in which whole planes of the film had slid was set aside, even if lower, since these values are for the unfaulted film. The guest may be lower between the atoms, on top of the face, or where a neighbour has filled the site, none of which is sought here, and nor is any barrier.", "known_errors": ["Our check against measurements, mostly quoted ones, had only lone atoms in pure metals, with no halogen and only two on a lattice site. It added the interstitials' zero-point energies. For the deepest H's energy against the enthalpy of solution in the bulk, in 14 cases (H), rev-vdW-DF2 was off by a mean 0.11 eV (24% of their mean size), and by 21% in the changes between them, which met our mark. The first figure is 42% in RPBE, 52% in BEEF-vdW and 23% in r²SCAN+rVV10. For the face's state against the deepest, beside the enthalpy of segregation, in 15 cases (C, S, Si and H), rev-vdW-DF2 was off by a mean 0.29 eV (23% of their mean size), and by 56% in the changes between them, which missed our mark. The first figure is 25% in RPBE, 25% in BEEF-vdW and 30% in r²SCAN+rVV10. Those on a lattice site were off by 0.70 eV (50%) and 0.75 eV (79%), against measurements that we had marked beforehand as weak.", "In random samples, the differences between a case's states and tops moved by a mean 0.01 eV (1% of their mean size) and at most 0.10 eV, in 174 cases, with two more k-points each way in rev-vdW-DF2. Lone atoms' formation energies then moved by a mean 0.01 eV (1% of their mean size) and at most 0.14 eV, in 171 cases. The Bader charges' grid wasn't tested.", "Our DFT code, a second code with its own datasets, differed on the energies between states and tops by a mean 0.02 eV (1% of their mean size) and at most 0.14 eV, in 122 cases, and in r²SCAN+rVV10 by a mean 0.02 eV (1% of their mean size) and at most 0.15 eV, in 122 cases. It didn't repeat the formation energies.", "On lattice sites, a larger slab moved those differences in rev-vdW-DF2 by a mean 0.11 eV (13% of their mean size) and at most 0.53 eV, in 18 cases, and the formation energies by a mean 0.09 eV (5% of their mean size) and at most 0.59 eV, in 20 cases.", "Between the atoms, a larger slab moved those differences in rev-vdW-DF2 by a mean 0.08 eV (4% of their mean size) and at most 0.37 eV, in 9 cases, and the formation energies by a mean 0.05 eV (4% of their mean size) and at most 0.20 eV, in 9 cases.", "With three times the starts, on the same potential, 1 of 119 states and 1 of 15 tops were new or over 0.05 eV lower."], "sites": [{"site_under_the_outermost_atoms_Å": 0.0, "the_guest_lies": "in the site", "formation_energy_eV": {"rev-vdW-DF2": -0.34, "RPBE": -0.35, "BEEF-vdW": -0.32, "r²SCAN+rVV10": -0.36, "range": "0.04 eV, 12% of their mean size", "signs": "agree"}, "energy_over_that_at_4.2_Å_eV": {"rev-vdW-DF2": -0.1, "RPBE": -0.11, "BEEF-vdW": -0.1, "r²SCAN+rVV10": -0.11, "range": "0.01 eV, 10% of their mean size", "signs": "agree"}, "in_rev-vdW-DF2": {"move_off_the_site_Å": 0.03, "height_over_the_clean_face's_outermost_atoms_Å": 0.03, "nearest_neighbours_Å": {"Ru": [2.62, 2.62, 2.62, 2.71, 2.71, 2.71, 2.71, 2.71, 2.71]}, "bader_charge_e": -0.4, "largest_move_of_a_film_atom_Å": 0.01, "it_and_its_neighbours_Å": "Ir 0.00 0.00 0.03; Ru 1.36 0.78 -2.06; Ru 0.00 -1.57 -2.07; Ru -1.36 0.78 -2.07; Ru 1.36 2.35 0.00; Ru 2.71 0.00 0.00; Ru 1.36 -2.35 0.00; Ru -1.36 2.35 0.00; Ru -2.71 0.00 0.00; Ru -1.36 -2.35 0.00"}}, {"site_under_the_outermost_atoms_Å": 2.1, "the_guest_lies": "in the site", "formation_energy_eV": {"rev-vdW-DF2": -0.06, "RPBE": -0.07, "BEEF-vdW": -0.06, "r²SCAN+rVV10": -0.06, "range": "0.01 eV, of values near zero", "signs": "agree"}, "energy_over_that_at_4.2_Å_eV": {"rev-vdW-DF2": 0.17, "RPBE": 0.17, "BEEF-vdW": 0.17, "r²SCAN+rVV10": 0.19, "range": "0.02 eV, 11% of their mean size", "signs": "agree"}, "in_rev-vdW-DF2": {"move_off_the_site_Å": 0.01, "height_over_the_clean_face's_outermost_atoms_Å": -2.06, "nearest_neighbours_Å": {"Ru": [2.61, 2.61, 2.61, 2.65, 2.65, 2.65, 2.72, 2.72, 2.72, 2.72, 2.72, 2.72]}, "bader_charge_e": -0.3, "largest_move_of_a_film_atom_Å": 0.02, "it_and_its_neighbours_Å": "Ir 0.00 0.00 -2.06; Ru 0.00 1.58 0.01; Ru -1.37 -0.79 0.01; Ru 1.37 -0.79 0.01; Ru -1.36 -0.79 -4.20; Ru 1.36 -0.79 -4.20; Ru 0.00 1.57 -4.20; Ru 2.72 0.00 -2.05; Ru -1.36 -2.35 -2.05; Ru -2.72 0.00 -2.05; Ru 1.36 -2.35 -2.05; Ru 1.36 2.35 -2.05; Ru -1.36 2.35 -2.05"}}, {"site_under_the_outermost_atoms_Å": 4.2, "the_guest_lies": "in the site", "formation_energy_eV": {"rev-vdW-DF2": -0.24, "RPBE": -0.24, "BEEF-vdW": -0.22, "r²SCAN+rVV10": -0.25, "range": "0.03 eV, 13% of their mean size", "signs": "agree"}, "in_rev-vdW-DF2": {"move_off_the_site_Å": 0.0, "height_over_the_clean_face's_outermost_atoms_Å": -4.2, "nearest_neighbours_Å": {"Ru": [2.66, 2.66, 2.66, 2.68, 2.68, 2.68, 2.72, 2.72, 2.72, 2.72, 2.72, 2.72]}, "bader_charge_e": -0.37, "largest_move_of_a_film_atom_Å": 0.01, "it_and_its_neighbours_Å": "Ir 0.00 0.00 -4.20; Ru 1.36 0.78 -2.05; Ru -1.36 0.78 -2.05; Ru 0.00 -1.57 -2.05; Ru -1.36 0.78 -6.36; Ru 1.36 0.78 -6.36; Ru 0.00 -1.57 -6.36; Ru 1.36 2.36 -4.19; Ru -1.36 2.36 -4.19; Ru 2.72 0.00 -4.19; Ru 1.36 -2.36 -4.19; Ru -1.36 -2.36 -4.19; Ru -2.72 0.00 -4.19"}}], "run_times": ["rev-vdW-DF2 single points on a crystal at several volumes in VASP, 2 runs (1 to 2 atoms): 359 to 370 s each on 16 vCPUs (AMD EPYC).", "RPBE single points on a crystal at several volumes in VASP, 2 runs (1 to 2 atoms): 35 to 45 s each on 16 vCPUs (AMD EPYC).", "BEEF-vdW single points on a crystal at several volumes in VASP, 2 runs (1 to 2 atoms): 226 to 384 s each on 16 vCPUs (AMD EPYC, Intel Xeon).", "r²SCAN+rVV10 single points on a crystal at several volumes in VASP, 2 runs (1 to 2 atoms): 80 to 132 s each on 16 vCPUs (AMD EPYC).", "a search with the learned potential PET-MAD, 4 runs (54 atoms): 38 to 62 s each on 16 vCPUs (AMD EPYC).", "rev-vdW-DF2 relaxation of a slab in VASP, with the learned potential PET-MAD choosing the steps, 5 runs (54 atoms): 908 to 1,437 s each on 16 vCPUs (AMD EPYC).", "rev-vdW-DF2 single point on a slab in VASP, with Bader's charges by critic2, 4 runs (54 atoms): 610 to 949 s each on 16 vCPUs (AMD EPYC, Intel Xeon).", "RPBE, BEEF-vdW and r²SCAN+rVV10 single points on a slab in VASP, 4 runs (54 atoms): 2,310 to 3,892 s each on 16 vCPUs (AMD EPYC, Intel Xeon).", "rev-vdW-DF2 test for spin in VASP, 4 runs (54 atoms): 1,084 to 2,623 s each on 16 vCPUs (AMD EPYC, Intel Xeon)."]}